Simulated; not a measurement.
{"formula": "K3TcO2(CN)4", "space_group": "P-1", "property": "refractive index and optical absorption", "method": {"name": "r²SCAN by independent particles, moved to HSE06's gap, without excitons, local fields, phonons or spin–orbit coupling", "program": "dft", "known_error": "In our tests on 54 crystals with direct gaps over 1.2 eV, it missed the refractive index measured below the gap by 3% on average, while Abbe numbers were about a quarter too high, and absorption near the edge was often only half the measured."}, "notes": ["The onsets share the error of HSE06's gap. In our tests on 25 oxides of early transition metals to which it gave 2 to 4 eV, HSE06 missed the measured gap, mostly an edge of absorption, by 0.4 eV on average, and was usually too wide.", "Coordinates of k are in the reciprocal axes of the conventional cell.", "The remaining notes are on the crystal's structure and ground state.", "The gap in r²SCAN is typically 20 to 30% too narrow, by our tests."], "structure": {"cell": {"a": 6.285, "b": 6.979, "c": 7.447, "alpha": 108.07, "beta": 109.95, "gamma": 104.39}, "sites": [["K", "1a", 0, 0, 0], ["K", "2i", 0.457, 0.6652, 0.3016], ["Tc", "1g", 0, 0.5, 0.5], ["C", "2i", 0.1003, 0.4012, 0.7493], ["C", "2i", 0.3267, 0.7939, 0.672], ["O", "2i", 0.1612, 0.366, 0.391], ["N", "2i", 0.1537, 0.3405, 0.8808], ["N", "2i", 0.4912, 0.0527, 0.2542]], "relaxed_in": "r²SCAN", "starting_structure": "a measured one from the Crystallography Open Database"}, "values": {"refractive_index_at_long_wavelengths": 1.71, "electronic_permittivity": 2.92, "refractive_index_at_589_nm": 1.75, "refractive_index_at_589_nm_by_polarisation": {"at 54° from c": 1.65, "at 29° from b": 1.7, "at 26° from a": 1.89}, "birefringence_at_long_wavelengths": 0.189, "birefringence_at_589_nm": 0.238, "abbe_number": 23, "onset_of_direct_absorption_at_1_per_μm_eV": 4.76, "onset_above_band_gap_eV": 0.87, "onset_of_direct_absorption_at_10_per_μm_eV": 4.8, "direct_absorption_at_589_nm_per_μm": 0, "efficiency_of_an_ideal_solar_cell_0.5_μm_thick_by_direct_absorption_percent": 0.0}, "ground_state": {"method": "r²SCAN", "program": "dft", "energy_above_hull_meV_per_atom": 194, "magnetic_order": "none"}, "notes_on_the_results": {"notes": ["Every transition is moved up by 1.31 eV, which makes the least direct gap 3.90 eV, as in HSE06. That is also its band gap.", "The transition across r²SCAN's least direct gap, at the zone-boundary point k = (0.5, 0, 0), is forbidden or nearly so: its Kane energy 2|p|²/m is under 0.01 eV. The first transition at that point whose mean Kane energy is 1 eV or more lies 1.07 eV higher.", "Direct absorption that is under 1 per μm, but can still matter in a thick piece, begins at the least direct gap of 3.90 eV.", "Some polarisation reaches 1 per μm at 4.76 eV, and at 4.96 eV all of them do, a spread of 0.20 eV. The first polarisation lies at 29° from a and the last at 33° from b, 88° apart.", "Up to 11 eV, the mean ε₂, smoothed by 0.1 eV, has 8 peaks, of which the lowest in energy and the most prominent are 8.0 at 5.0 eV, 4.2 at 7.3 eV, 3.8 at 8.7 eV and 4.5 at 9.6 eV."]}, "run_times": {"this_property": ["HSE06 single point with band energies (14 atoms, 36 k-points, bands at 8 k-points): 27 s on 16 vCPUs (AMD EPYC).", "r²SCAN single point with independent-particle optics, 2 runs (14 atoms, 80 k-points): 33 s (1 k-point for the optics, 31 empty bands) and 6.9 min (58 empty bands, k·p interpolation between the k-points) on 4 vCPUs (AMD EPYC).", "Together these used 37 vCPU-minutes."]}}